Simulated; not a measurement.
{"formula": "Cs2ReO2F4", "space_group": "C2/m", "property": "magnetic ground state among collinear orders", "method": {"name": "r²SCAN", "program": "dft", "known_error": "On insulators without a U in our tests, it told rightly whether a magnet has a net moment or is an antiferromagnet in 124 of 135, missed measured ordered moments by 0.4 μB on average, and gave an order to 9 of 22 that really have none. Its competing phases and elements may have used any of our builds. Put on one zero, their energies agreed within 0.13 meV per atom in nine of ten, but about one magnetic run in fifty ended in another state."}, "notes": ["The moments are spins alone, and a site's is that within a sphere whose radius is about 0.4 of its atom's shortest bond. That holds only a third to three quarters of a 4d or 5d ion's spin.", "The values with spin–orbit coupling rest on a further run, with no atom moved and the spins started along c. All the others leave it out.", "The magnetic orders were compared without spin–orbit coupling, which is strong on Re, and can change which is lowest."], "caution": "Some of these results are doubtful; see the notes after them.", "structure": {"cell": {"a": 10.847, "b": 6.288, "c": 5.003, "beta": 91.09}, "sites": [["Cs", "4i", 0.3303, 0, 0.6979], ["Re", "2a", 0, 0, 0], ["O", "4i", 0.1359, 0, 0.2014], ["F", "8j", 0.0711, 0.2261, 0.7829]], "relaxed_in": "r²SCAN", "starting_structure": "a calculated one, made by putting other elements into a structure from the Materials Project or the Crystallography Open Database and relaxing it with the learned potential PET-OMat"}, "values": {"magnetic_order": "ferromagnetic", "kind_of_order_is_decided_in_this_method": false, "net_moment_μB_per_formula_unit": 1.0, "magnetisation_T": 0.068, "site_moments_μB": {"Re": 0.43, "O": -0.04, "F": 0.05}, "with_spin_orbit": {"sizes_of_spin_moments_μB": {"Re": 0.42}, "net_spin_moment_μB_per_formula_unit": 0.98}, "without_it_on_the_same_k_points": {"sizes_of_spin_moments_μB": {"Re": 0.43}, "net_spin_moment_μB_per_formula_unit": 1.0}, "list_of_orders": [{"order": "spins opposed in none of the Re–Re pairs at 5.00 Å and half at 6.27 Å", "energy_meV_per_magnetic_atom": -0.3}, {"order": "spins opposed in all of the Re–Re pairs at 5.00 Å and half at 6.27 Å", "energy_meV_per_magnetic_atom": -0.2}, {"order": "spins opposed in none of the Re–Re pairs at 5.00 Å and all at 6.27 Å", "energy_meV_per_magnetic_atom": 0.0}, {"order": "parallel spins", "energy_meV_per_magnetic_atom": 0}]}, "ground_state": {"method": "r²SCAN", "program": "dft", "energy_above_hull_meV_per_atom": 67}, "notes_on_the_results": {"notes": ["By their coarse meshes of k-points, the list's energies can be several meV off.", "The lowest orders that were compared lie within 1 meV per magnetic atom of each other, so in this method the crystal would order only below about 10 K, if at all, unless other pairs of spins couple more strongly.", "The magnetic order is undecided, since the lowest states are too close to rank with confidence. One of them has opposed spins and no net moment, and the values are for another.", "No state is clearly lower than this one, of those found from seven collinear starts. The list's distances and energies, per Re, are from rougher runs with fewer k-points, on the structure relaxed from parallel spins. With the full k-points, and relaxed only where that promised a gain, the best other state lies 0.3 meV per Re lower. That is so slight that parallel spins are shown by convention. The gap depends on the order: in r²SCAN and on the same k-points, another state, with opposed spins and no net moment, has a gap that is 0.07 eV wider. The list leaves out further states, from +0.1 up.", "Without a U, the gap in r²SCAN of a compound with moments on an open d shell can be several times too narrow."]}}